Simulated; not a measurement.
{"formula": "FrAgThS3", "space_group": "Cmcm", "property": "refractive index and optical absorption", "method": {"name": "r²SCAN+rVV10 by independent particles, moved to HSE06's gap, without excitons, local fields, phonons or spin–orbit coupling", "program": "dft", "known_error": "In our tests on 54 crystals with direct gaps over 1.2 eV, it missed the refractive index measured below the gap by 3% on average, while Abbe numbers were about a quarter too high, and absorption near the edge was often only half the measured."}, "notes": ["The onsets share the error of HSE06's gap. In our tests on 80 compounds of Cu or Ag, HSE06 missed the measured gap by 0.35 eV on average, and was usually too narrow.", "Coordinates of k are in the reciprocal axes of the conventional cell.", "The remaining notes are on the crystal's structure and ground state.", "Nearly all the compounds of Fr from which the hull is built are copies of like elements' compounds, so a missing competing phase is likelier than usual.", "r²SCAN+rVV10 puts Cu's and Ag's filled d levels too high, so such a compound's gap is typically 0.6 to 1.1 eV too narrow, and can close."], "values": {"refractive_index_at_long_wavelengths": 2.3, "electronic_permittivity": 5.28, "refractive_index_at_589_nm": 2.42, "refractive_index_at_589_nm_by_polarisation": {"along a": 2.48, "along b": 2.28, "along c": 2.48}, "birefringence_at_long_wavelengths": 0.16, "birefringence_at_589_nm": 0.199, "abbe_number": 14, "onset_of_direct_absorption_at_1_per_μm_eV": 3.59, "onset_above_band_gap_eV": 0.3, "onset_of_direct_absorption_at_10_per_μm_eV": 3.92, "direct_absorption_at_589_nm_per_μm": 0, "efficiency_of_an_ideal_solar_cell_0.5_μm_thick_by_direct_absorption_percent": 1.1}, "structure": {"cell": {"a": 4.213, "b": 15.404, "c": 10.75}, "sites": [["Fr", "4c", 0, 0.2587, 0.25], ["Ag", "4c", 0, 0.5423, 0.25], ["Th", "4a", 0, 0, 0], ["S", "4c", 0, 0.9454, 0.25], ["S", "8f", 0, 0.3828, 0.5426]], "relaxed_in": "r²SCAN+rVV10", "starting_structure": "a guess, made by putting other elements into another crystal's structure, with its cell estimated from like compounds, by learned potentials and a fit to DFT's volumes"}, "ground_state": {"method": "r²SCAN+rVV10", "program": "dft", "energy_above_hull_meV_per_atom": 0, "magnetic_order": "none"}, "notes_on_the_results": {"notes": ["Every transition is moved up by 0.53 eV, which makes the least direct gap 3.34 eV, as in HSE06. The band gap in HSE06 is 3.29 eV, and without phonons nothing is absorbed between the two.", "The transition across r²SCAN+rVV10's least direct gap, at a point near k = (0, 0.92, 0.25), is forbidden or nearly so: its Kane energy 2|p|²/m is under 0.01 eV. The first transition at that point whose mean Kane energy is 1 eV or more lies 0.76 eV higher.", "Some polarisation reaches 1 per μm at 3.47 eV, and at 3.69 eV all of them do, a spread of 0.23 eV. By axis, it is first reached at 3.47 eV along a, 3.66 eV along b and 3.69 eV along c.", "Up to 10 eV, the mean ε₂, smoothed by 0.1 eV, has peaks of 8.3 at 4.6 eV and 5.6 at 8.3 eV."]}, "run_times": {"this_property": ["HSE06 single point with band energies (12 atoms, 48 k-points, bands at 3 k-points): 31 s on 32 vCPUs (Intel Xeon).", "r²SCAN+rVV10 single point with independent-particle optics, 2 runs (12 atoms, 81 k-points): 88 s (1 k-point for the optics, 51 empty bands) and 14 min (86 empty bands, k·p interpolation between the k-points) on 4 vCPUs (Intel Xeon).", "Together these used 77 vCPU-minutes."]}}